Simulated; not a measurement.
{"series": "Planar faults in fcc Pb", "what_changes": "the fault or slip", "about": "These values are gathered from the members' own records, and the series may have further members that aren't given here. A pair of members is compared in the methods that have both. The methods disagree on it if two put it in opposite orders, each by more than any stated margin, and it's otherwise too close to tell if one is within that margin. Signs are counted likewise. A percentage is null where the mean size is within the margin. Agreement between methods doesn't show that they're right.", "quantities": [{"quantity": "the fault's energy, in mJ/m²", "methods_and_checks": ["r²SCAN relaxed a member in the DFT code, with plane waves and PAW, and any other functional is a single point on that structure, scaled to its own volume but for HSE06 and TASK. Against measured intrinsic faults in eight fcc metals, three of them from compilations, the median error was 7% (11 mJ/m²) in r²SCAN, 9% in PBEsol and 21% in RPBE. Other stackings weren't checked, nor any hcp metal but Co."], "members": [{"member": "coherent twin boundary on (1 1 1)", "r2SCAN": 25.4, "PBEsol": 21.9, "RPBE": 22.8, "LDA": 22.1}, {"member": "extrinsic stacking fault on (1 1 1)", "r2SCAN": 56.9, "PBEsol": 48.7, "RPBE": 46.4, "LDA": 50.4}, {"member": "inclusion of four hexagonally stacked layers on (1 1 1)", "r2SCAN": 112.0, "PBEsol": 95.6, "RPBE": 99.4, "LDA": 95.5}, {"member": "intrinsic stacking fault on (1 1 1)", "r2SCAN": 55.2, "PBEsol": 48.0, "RPBE": 47.0, "LDA": 49.1}, {"member": "twin lamella three spacings thick on (1 1 1)", "r2SCAN": 46.5, "PBEsol": 40.5, "RPBE": 42.1, "LDA": 40.8}], "agreement": {"margin": 2.0, "all methods": {"on_each_member's_sign": {"agree": 5, "disagree": 0}, "on_each_pair's_order": {"agree": 9, "disagree": 0, "too_close_to_tell": 1}}, "PBEsol against r2SCAN": {"on_each_member's_sign": {"agree": 5, "disagree": 0}, "on_each_pair's_order": {"agree": 9, "disagree": 0, "too_close_to_tell": 1}, "mean_difference": -8.26, "mean_absolute_difference_as_percent_of_the_mean_size": 14.0, "mean_absolute_difference_in_changes_between_members_as_percent_of_their_mean_size": 15.3}, "RPBE against r2SCAN": {"on_each_member's_sign": {"agree": 5, "disagree": 0}, "on_each_pair's_order": {"agree": 9, "disagree": 0, "too_close_to_tell": 1}, "mean_difference": -7.66, "mean_absolute_difference_as_percent_of_the_mean_size": 12.9, "mean_absolute_difference_in_changes_between_members_as_percent_of_their_mean_size": 14.2}, "LDA against r2SCAN": {"on_each_member's_sign": {"agree": 5, "disagree": 0}, "on_each_pair's_order": {"agree": 9, "disagree": 0, "too_close_to_tell": 1}, "mean_difference": -7.62, "mean_absolute_difference_as_percent_of_the_mean_size": 12.9, "mean_absolute_difference_in_changes_between_members_as_percent_of_their_mean_size": 14.8}}}]}